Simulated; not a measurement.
{"formula": "Ba2Sn3O8", "space_group": "C2/m", "property": "point defect", "of": {"defect": "K on Ba's site"}, "method": {"name": "HSE06 supercell at one k-point, with the atoms held where r²SCAN left them after a search in PBEsol, and corrected for its size", "program": "VASP 6.6.1, with our DFT code for the band gap and the permittivities, and pydefect 0.10.1 for the correction", "known_error": "Only two deep acceptors' levels were checked, which were 0.06 and 0.13 eV deeper than measured; it binds localised holes less deeply than our study in r²SCAN, by up to 2 eV in the widest gaps."}, "notes": ["Charges from +3 to −1 were calculated, in a supercell of 65 atoms whose images lie 10.2 Å apart. There, at one mean-value k-point, away from Γ, VASP relaxed 15 defect structures with PBEsol, and then, with r²SCAN, the best at each charge that the defect held. A relaxation stops, often at its first step in the second functional, once it is predicted to gain under 4 meV more in the first or 8 meV in the second, and that gain is counted. One that runs out of steps may have up to 50 meV left. The size correction (after Kumagai and Oba) uses a static permittivity of 9.3 to 10.4 by axis.", "VASP then ran HSE06 on three of the defect's structures and on the perfect cell, with the atoms held. Those are the states that were stable in r²SCAN or might become so, and the hybrid hasn't tested any other charge. The valence-band top is the perfect cell's highest level, moved by r²SCAN's step from its k-point to the true top, and the gap of 3.9 eV is HSE06's by our DFT code. These values leave out spin–orbit coupling, which hardly changes the ground state's gap.", "This K has no valence electron left to give once the defect's charge is −1, so at +1 the further holes are on the host's atoms. Only the nearest neighbours are listed, so longer bonds may be left out.", "The remaining notes are on the crystal's structure and ground state.", "The gap in r²SCAN is typically 20 to 30% too narrow, by our tests."], "caution": "Some of these results are doubtful; see the notes after them.", "structure": {"cell": {"a": 12.628, "b": 6.49, "c": 5.475, "beta": 110.01}, "sites": [["Ba", "4i", 0.2822, 0, 0.832], ["Sn", "2a", 0, 0, 0], ["Sn", "4h", 0, 0.2594, 0.5], ["O", "4i", 0.0914, 0, 0.4031], ["O", "4i", 0.3966, 0, 0.5215], ["O", "8j", 0.0929, 0.2169, 0.8853]], "relaxed_in": "r²SCAN", "starting_structure": "a calculated one, made by putting other elements into a structure from the Materials Project or the Crystallography Open Database and relaxing it with the learned potential PET-OMat"}, "values": {"host_band_gap_eV": 3.87, "stable_charges": [1, -1], "further_charges_may_be_stable": true, "transition_levels": [{"charges": "+1/-1", "above_valence_band_eV": 0.77, "below_conduction_band_eV": 3.1}]}, "ground_state": {"method": "r²SCAN", "program": "our DFT code", "energy_above_hull_meV_per_atom": 46, "magnetic_order": "none"}, "notes_on_the_results": {"notes": ["As the Fermi level rises through the gap, the defect's charge goes from +1 to −1. (+1/−1) lies 0.77 eV above the valence-band top and 3.10 eV below the conduction-band bottom. It takes more than one electron at once, but there the charge 0 lies 0.02 eV higher, so near that a negative U isn't shown.", "Counting from the valence-band top, the study from r²SCAN's energies, in the same gap, has (+1/0) unsettled at 0.13 eV; (0/−1) at 1.16 eV. That study's energy at a charge of 0 isn't plain r²SCAN's, whose self-interaction tends to spread a carrier. The trapped hole's energy is taken from its orbital, as calculated in the same structure without that carrier.", "At a charge of −1, it has 6 O at 2.62 to 2.96 Å, where Ba had 6 O at 2.57 to 2.87 Å. At a charge of +1, it has 6 O at 2.59 to 2.94 Å, where Ba had 6 O at 2.57 to 2.87 Å, and one O atom has moved 1.5 Å off its site, and two O have formed a bond of 1.53 Å.", "At a charge of +1, HSE06 leaves a force of 0.9 eV/Å, net of any in the perfect cell, on an atom, so that state might gain up to some tenths of an eV by relaxing. With self-interaction taken out, the study in r²SCAN traps a hole 1.16 eV from the valence-band top, at a charge of 0. Methods can differ by half an eV or more on such a carrier, even on one structure.", "HSE06 often makes so wide a gap too narrow, by a few tenths of an eV or, in the widest, by over 2 eV, so levels may lie further from one edge or both than is given, and one just inside the true gap may be missed."]}, "run_times": {"this_property": ["Our DFT code, r²SCAN single point (13 atoms, 48 k-points): 6 s on 4 vCPUs (AMD EPYC 9R45).", "Our DFT code, HSE06 single point with band energies (13 atoms, 48 k-points, bands at 3 k-points): 82 s on 16 vCPUs (AMD EPYC).", "Our DFT code, r²SCAN single point with band energies (13 atoms, 100 k-points, bands at 4 k-points): 16 s on 4 vCPUs (AMD EPYC).", "Our DFT code, r²SCAN DFPT Γ-point phonons, permittivity and Born charges with their ground state (13 atoms, 48 k-points, further k-points of its own for the field's response): 29 s on 16 vCPUs (AMD EPYC).", "pydefect, finite-size charge corrections, 28 runs: 2 to 3 s each on 4 vCPUs (AMD EPYC), summing to 64 s.", "Its runs, timed or not, include those on the perfect crystal, and the semilocal search for the defect's structures."]}}